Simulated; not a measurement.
{"formula": "RbTlTeSe4", "space_group": "Cm", "property": "electric field gradients and quadrupole couplings", "method": {"name": "r²SCAN+rVV10", "program": "dft", "known_error": "In our tests on 74 crystals, 83 quadrupole couplings of various elements lay typically 10% from the measured ones, and within 25% four times in five, though small ones can be far off."}, "notes": ["The gradients are for atoms at rest. Vzz is the tensor's principal value of largest size. A coupling is the size of eQVzz/h, for the isotope's tabulated quadrupole moment Q (Stone, IAEA, INDC(NDS)-0833, 2021). A site's number counts its element's sites in the structure's order.", "Spin–orbit coupling is left out, which can move the gradients at and beside Tl and Te. In our tests it moved some heavy elements' by next to nothing, and Bi's in Bi₂Se₃ by over half.", "We haven't compared a gradient at Tl with measurement, so the known error doesn't cover it.", "The remaining notes are on the crystal's structure and ground state.", "Without spin–orbit coupling, a narrow gap in r²SCAN+rVV10 of a compound of Sb, Te, Hg or Tl can be too wide as well as too narrow."], "caution": "Some of these results are doubtful; see the notes after them.", "structure": {"cell": {"a": 10.76, "b": 8.53, "c": 5.177, "beta": 116.24}, "sites": [["Rb", "2a", 0, 0, 0], ["Tl", "2a", 0.3589, 0, 0.6734], ["Te", "2a", 0.6719, 0, 0.3176], ["Se", "4b", 0.0795, 0.2661, 0.5787], ["Se", "4b", 0.2581, 0.2579, 0.0592]], "relaxed_in": "r²SCAN+rVV10", "starting_structure": "a guess, made by putting other elements into another crystal's structure, and relaxing or resizing it with learned potentials"}, "values": {"sites": {"Rb": {"Vzz_1e21_V_per_m2": -2.27, "asymmetry": 0.49, "Vzz_axis": "at 39° to its shortest bond (to Se)", "isotope": "87Rb", "quadrupole_coupling_size_MHz": 7.34, "highest_NQR_line_MHz": 3.81}, "Tl": {"Vzz_1e21_V_per_m2": -7.21, "asymmetry": 0.13}, "Te": {"Vzz_1e21_V_per_m2": -100, "asymmetry": 0.03}, "Se1": {"Vzz_1e21_V_per_m2": 46.3, "asymmetry": 0.68}, "Se2": {"Vzz_1e21_V_per_m2": 48.0, "asymmetry": 0.87}}}, "ground_state": {"method": "r²SCAN+rVV10", "program": "dft", "energy_above_hull_meV_per_atom": 3, "magnetic_order": "none"}, "notes_on_the_results": {"notes": ["Where the asymmetry is near 1, Vzz's sign and axis say little."]}, "run_times": {"this_property": ["r²SCAN+rVV10 single point with electric field gradients (7 atoms, 180 k-points): 34 s on 4 vCPUs (Intel Xeon)."]}}